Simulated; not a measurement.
{"formula": "Ru(HF2)F4", "space_group": "P-1", "property": "electric field gradients and quadrupole couplings", "method": {"name": "r²SCAN+rVV10", "program": "dft", "known_error": "In our tests on 74 crystals, none a known magnet or with a U, 83 quadrupole couplings lay typically 10% from the measured ones, but small ones can be far off, and in four salts with nearly degenerate d orbitals Fe's Mössbauer splittings were mostly 1.6 to 3 times too large."}, "notes": ["The gradients are for atoms at rest. Vzz is the tensor's principal value of largest size. A coupling is the size of eQVzz/h, for the isotope's tabulated quadrupole moment Q (Stone, IAEA, INDC(NDS)-0833, 2021). A site's number counts its element's sites in the structure's order.", "The gradients are those of the magnetic state, whose order, uneven filling of the orbitals or slight distortion can give a site a gradient or an asymmetry that the structure's symmetry forbids. Where it makes a site's atoms differ, the largest is given. An NQR line leaves out the hyperfine field of that order, which would split it.", "Our tests had no ²H.", "The remaining notes are on the crystal's structure and ground state.", "Without a U, the gap in r²SCAN+rVV10 of a compound with moments on an open d shell can be several times too narrow.", "r²SCAN+rVV10 can choose the wrong magnetic order, or give one to a crystal that really has none."], "caution": "The crystal's structure or ground state is in some doubt; see the notes after the results.", "values": {"sites": {"Ru": {"Vzz_1e21_V_per_m2": 18.8, "asymmetry": 0.02, "isotope": "101Ru", "quadrupole_coupling_size_MHz": 209, "highest_NQR_line_MHz": 62.8}, "H": {"Vzz_1e21_V_per_m2": 0.97, "asymmetry": 0.27, "Vzz_axis": "towards a neighbouring F", "isotope": "2H", "quadrupole_coupling_size_MHz": 0.067, "highest_NQR_line_MHz": 0.055}, "F1": {"Vzz_1e21_V_per_m2": 13.0, "asymmetry": 0.37}, "F2": {"Vzz_1e21_V_per_m2": 12.5, "asymmetry": 0.48}, "F3": {"Vzz_1e21_V_per_m2": 15.9, "asymmetry": 0.72}}}, "structure": {"cell": {"a": 4.925, "b": 4.874, "c": 5.084, "alpha": 90.66, "beta": 114.3, "gamma": 119.7}, "sites": [["Ru", "1a", 0, 0, 0], ["H", "1f", 0.5, 0, 0.5], ["F", "2i", 0.1258, 0.3779, 0.2322], ["F", "2i", 0.1929, 0.2365, 0.7749], ["F", "2i", 0.4554, 0.0657, 0.277]], "relaxed_in": "r²SCAN+rVV10", "starting_structure": "a calculated one from the Alexandria database"}, "ground_state": {"method": "r²SCAN+rVV10", "program": "dft", "energy_above_hull_meV_per_atom": 24, "magnetic_order": "antiferromagnetic"}, "notes_on_the_results": {"notes": ["The remaining notes are on the crystal's structure and ground state.", "The ground state leaves out spin–orbit coupling, which is strong on Ru, and can change or remove the moments, and with them the order and any gap."]}, "run_times": {"this_property": ["r²SCAN+rVV10 single point with electric field gradients (16 atoms, 224 k-points, spin-polarised): 33 s on 16 vCPUs (Intel Xeon)."]}}